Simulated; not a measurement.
{"what": "The least recoil energy that knocks Ir off a surface, as in sputtering and in the ion step of plasma atomic layer etching", "surface": "bare Ir(100)", "kick": "It's given to the Ir atom, along the outward normal.", "series": "Other records change the material, its ending, the modifier, its coverage, the kicked atoms or the angle.", "method": "Born–Oppenheimer molecular dynamics in plane-wave PAW DFT, with r²SCAN in VASP, a cutoff of 400 eV and no dipole correction. It has a shifted 2×2 mesh, Gaussian smearing of 0.2 eV, whose free energy it follows, and the PAW file Ir.", "search": "The kicked atoms are given one common velocity, and the rest start still, at 0 K. Velocity Verlet moves them on VASP's forces, with no thermostat and a time step that keeps each move under about 0.1 Å. As bonds stretch, the electrons are solved again from spin-polarised starts, and a lower state is taken. A trial near the threshold then goes back to about where that state became the lower. The energy that it still gains is added to the outward motion of the kicked atoms and their ligands. A trial ends once the leading atom has turned back, or has come clear, with whatever it carries, by 2.5 Å more than the covalent radii's sum and at least 4 Å, or by 0.8 Å less once it's over the whole slab and pulled by under 0.2 eV/Å. One that does neither in 1.6 ps or 700 steps, or that nears the slab's next image, counts as not leaving. One that is clear counts as leaving if it has energy to spare. That is its kinetic energy along the normal, less the binding that remains and the numerical drift of the total energy, of which a hot molecule, or one with atoms that weren't kicked, is charged only its rise's share. The binding comes from the slab and the fragment calculated apart, each neutral and as it stands. Kicks are tried until one that takes it off and one that doesn't lie within 6%. That assumes that a stronger kick never does less, which can fail where the atom runs into others or can take them with it. Where that seemed likely, a weaker kick was tried too.", "limits": "This is one site and one direction, and counts only the first flight. What leaves is taken to be neutral, and the electrons stay in their lowest state that was found. Their total spin is free to change, which a real flight may be too quick for, and would then cost more. There are no vibrations, which would spread the threshold, and no spin–orbit coupling, which would lower it for a heavy open-shell atom. It isn't the ion energy at which sputtering begins, since an ion passes on only part of its energy, and that has to be turned outwards.", "check_against_measurements": "Three thresholds in r²SCAN were checked against electron-beam damage. A threshold's largest part is the energy to free an atom, which was checked by 24 elements' cohesive energies, without zero-point or spin–orbit terms. In r²SCAN those are a mean of 0.36 eV (6%) off, and the differences between elements 0.51 eV (25%), of which 94% have the right sign. The three thresholds meet the marks that were set beforehand, but those differences miss theirs, of 20%, so a comparison between elemental solids is rough. Ir's own cohesive energy is 7.11 eV, 2.4% over the measured one (Kittel, 2005).", "slab": "Ir₈₀, over 118 Å². The slab was cut from the bulk crystal, with 5 atomic layers. The lowest 2 are held at the bulk's places. Its lattice is r²SCAN+rVV10's, from our DFT code. Its free atoms were relaxed in r²SCAN in VASP, to a largest force of 0.03 eV/Å. The relaxation was local, and in this one cell, so it can miss a reconstruction of the real face.", "threshold_in_r²SCAN": {"eV": 8.57, "between_eV": [8.561, 9.032], "found": "where the spare energy vanishes, by interpolation", "the_Ir_leaves_just_above_it_as": "Ir", "ratio_to_the_frozen_removal_energy": 1.07}, "the_kicked_atoms": {"about": "In r²SCAN, before the kick. Bonds are judged by distance, up to 1.25 times the covalent radii's sum, but none is counted between a compound's cations, and only one for an H on a non-metal. Bader's charges scatter by about 0.1 e between like atoms.", "kicked_mass_Da": 192.2, "depth_of_the_Ir_under_the_highest_atom_Å": 0.0, "bonds_to_the_rest_Å": {"Ir–Ir": [2.65, 2.65, 2.65, 2.65, 2.71, 2.71, 2.71, 2.71]}, "Bader_charges_e": {"the_kicked_Ir": -0.06, "mean_of_the_atoms_that_hold_it": {"Ir": 0.01}}}, "frozen_removal_energy": {"about": "The energy to take the kicked atoms far away with every atom frozen, theirs and the slab's, as single points on the r²SCAN structure. The slab and the free atoms are each neutral, and each the lowest that a few starting spins led to. The other methods start from r²SCAN's electronic states, and only rVV10 has long-range dispersion. Nothing relaxes, so it's more than a desorption energy.", "eV": {"r²SCAN": 7.97, "r²SCAN+rVV10": 8.44, "PBEsol": 9.45, "RPBE": 7.18}, "the_methods": "agree that it costs energy", "spread_eV": 2.27, "spread_%_of_r²SCAN's": 28.4, "moments_in_r²SCAN_μB": {"free Ir": 3, "the slab that is left": 0.0}}, "trials_in_r²SCAN": [{"kick_eV": 8.561, "outcome": "Ir comes clear, but would fall back", "after_fs": 403, "steps_calculated": 83, "highest_rise_Å": 4.29, "kinetic_energy_along_the_normal_eV": 0.08, "binding_that_remains_eV": 0.16, "spare_eV": -0.01, "gained_by_changes_of_spin_state_eV": 0.04, "drift_of_the_total_energy_%_of_the_kick": -0.8}, {"kick_eV": 9.032, "outcome": "Ir leaves", "after_fs": 296, "steps_calculated": 72, "highest_rise_Å": 4.42, "kinetic_energy_along_the_normal_eV": 0.58, "binding_that_remains_eV": 0.1, "spare_eV": 0.5, "gained_by_changes_of_spin_state_eV": 0.04, "drift_of_the_total_energy_%_of_the_kick": -0.2}, {"kick_eV": 11.46, "outcome": "Ir leaves", "after_fs": 192, "steps_calculated": 51, "highest_rise_Å": 4.46, "kinetic_energy_along_the_normal_eV": 2.97, "binding_that_remains_eV": 0.12, "spare_eV": 2.96, "gained_by_changes_of_spin_state_eV": 0.14, "drift_of_the_total_energy_%_of_the_kick": -0.9}], "the_slowest_flight_that_left": {"about": "In r²SCAN, after the kick of 9.032 eV. The rise, the kinetic energy and the pull are along the normal, for the centre of mass of the kicked atoms with any ligands that hung on them, less any that have broken away. Their moment is that within the PAW spheres, which hold only part of it.", "columns": ["fs", "rise_Å", "kinetic_energy_eV", "the_cell's_potential_energy_eV", "pull_back_eV_per_Å", "moment_μB"], "rows": [[17.32, 0.51, 7.89, 1.12, 3.24, 0.0], [37.23, 1.04, 6.63, 2.32, 2.2, 1.66], [59.12, 1.58, 5.21, 3.61, 3.11, 1.85], [79.94, 2.02, 3.88, 4.9, 2.91, 2.06], [109.92, 2.55, 2.48, 6.4, 2.32, 2.21], [145.58, 3.05, 1.51, 7.41, 1.57, 2.34], [187.58, 3.51, 0.95, 7.74, 0.85, 2.43], [247.58, 4.04, 0.67, 7.91, 0.28, 2.44]], "hardest_pull_eV_per_Å": 3.24, "at_a_rise_of_Å": 0.51, "as_Ir_comes_clear": {"angle_from_the_normal_deg": 0, "kinetic_energy_of_its_sideways_motion_eV": 0.0, "kinetic_energy_of_the_slab_eV": 0.3, "largest_move_of_an_atom_of_the_slab_Å": 0.13}}, "least_energy_of_a_particle_that_could_give_the_kick": {"about": "By the kinematics of one elastic head-on collision, from the r²SCAN threshold. They hold only for one direct hit from behind the atom, as by an electron that has crossed a thin foil, and aren't thresholds for a plasma's ions.", "an_ion_eV": {"He": 107.0, "Ne": 24.9, "Ar": 15.0, "Kr": 10.1, "Xe": 8.88}, "an_electron_keV": 503.0}, "tests_of_the_method": {"The frozen removal energy in r²SCAN on a Γ-centred 3×3 mesh": {"eV": 7.92, "difference_eV": -0.05, "difference_%": -0.7}}, "structure": {"about": "In Å, with atoms counted from 0.", "cell": [[10.844, 0.0, 0.0], [0.0, 10.844, 0.0], [0.0, 0.0, 21.7]], "symbols": ["Ir", "Ir", "Ir", "Ir", "Ir", "Ir", "Ir", "Ir", "Ir", "Ir", "Ir", "Ir", "Ir", "Ir", "Ir", "Ir", "Ir", "Ir", "Ir", "Ir", "Ir", "Ir", "Ir", "Ir", "Ir", "Ir", "Ir", "Ir", "Ir", "Ir", "Ir", "Ir", "Ir", "Ir", "Ir", "Ir", "Ir", "Ir", "Ir", "Ir", "Ir", "Ir", "Ir", "Ir", "Ir", "Ir", "Ir", "Ir", "Ir", "Ir", "Ir", "Ir", "Ir", "Ir", "Ir", "Ir", "Ir", "Ir", "Ir", "Ir", "Ir", "Ir", "Ir", "Ir", "Ir", "Ir", "Ir", "Ir", "Ir", "Ir", "Ir", "Ir", "Ir", "Ir", "Ir", "Ir", "Ir", "Ir", "Ir", "Ir"], "positions": [[1.356, 1.356, 2.0], [1.356, 4.066, 2.0], [1.356, 6.777, 2.0], [1.356, 9.488, 2.0], [4.066, 1.356, 2.0], [4.066, 4.066, 2.0], [4.066, 6.777, 2.0], [4.066, 9.488, 2.0], [6.777, 1.356, 2.0], [6.777, 4.066, 2.0], [6.777, 6.777, 2.0], [6.777, 9.488, 2.0], [9.488, 1.356, 2.0], [9.488, 4.066, 2.0], [9.488, 6.777, 2.0], [9.488, 9.488, 2.0], [2.711, 2.711, 3.917], [2.711, 5.422, 3.917], [2.711, 8.133, 3.917], [2.711, 0.0, 3.917], [5.422, 2.711, 3.917], [5.422, 5.422, 3.917], [5.422, 8.133, 3.917], [5.422, 0.0, 3.917], [8.133, 2.711, 3.917], [8.133, 5.422, 3.917], [8.133, 8.133, 3.917], [8.133, 0.0, 3.917], [0.0, 2.711, 3.917], [0.0, 5.422, 3.917], [0.0, 8.133, 3.917], [0.0, 0.0, 3.917], [4.066, 4.066, 5.855], [4.066, 6.777, 5.855], [4.066, 9.488, 5.855], [4.066, 1.355, 5.855], [6.777, 4.066, 5.855], [6.777, 6.777, 5.855], [6.777, 9.488, 5.855], [6.777, 1.355, 5.855], [9.488, 4.066, 5.855], [9.488, 6.777, 5.855], [9.488, 9.488, 5.855], [9.488, 1.355, 5.855], [1.355, 4.066, 5.855], [1.355, 6.777, 5.855], [1.355, 9.488, 5.855], [1.355, 1.355, 5.855], [5.422, 5.422, 7.817], [5.422, 8.133, 7.817], [5.422, 0.0, 7.817], [5.422, 2.711, 7.817], [8.133, 5.422, 7.817], [8.133, 8.133, 7.817], [8.133, 0.0, 7.817], [8.133, 2.711, 7.817], [0.0, 5.422, 7.817], [0.0, 8.133, 7.817], [0.0, 0.0, 7.817], [0.0, 2.711, 7.817], [2.711, 5.422, 7.817], [2.711, 8.133, 7.817], [2.711, 0.0, 7.817], [2.711, 2.711, 7.817], [6.777, 6.777, 9.64], [6.777, 9.488, 9.64], [6.777, 1.355, 9.64], [6.777, 4.066, 9.64], [9.488, 6.777, 9.64], [9.488, 9.488, 9.64], [9.488, 1.355, 9.64], [9.488, 4.066, 9.64], [1.355, 6.777, 9.64], [1.355, 9.488, 9.64], [1.355, 1.355, 9.64], [1.355, 4.066, 9.64], [4.066, 6.777, 9.64], [4.066, 9.488, 9.64], [4.066, 1.355, 9.64], [4.066, 4.066, 9.64]], "held_atoms": [0, 1, 2, 3, 4, 5, 6, 7, 8, 9, 10, 11, 12, 13, 14, 15, 16, 17, 18, 19, 20, 21, 22, 23, 24, 25, 26, 27, 28, 29, 30, 31], "kicked_atoms": [64], "direction_of_the_kick": [0, 0, 1], "moves_of_over_0.2_Å_by_the_end_of_the_trial_at_9.032_eV": {"Ir 64": [0.0, 0.0, 4.42]}}, "run_times": ["r²SCAN relaxation in VASP (80 atoms): 1,619 s on 32 vCPUs (AMD EPYC).", "single point in VASP (r²SCAN), 7 runs (79 to 80 atoms): 571 to 1,766 s each on 32 vCPUs (AMD EPYC, Intel Xeon).", "single points of a free atom or molecule in VASP, in several spin states (r²SCAN) (1 atoms): 1,079 s on 16 vCPUs (AMD EPYC).", "a leg of a r²SCAN trajectory in VASP, 17 runs (80 atoms): 2,947 to 8,995 s each on 32 vCPUs (AMD EPYC, Intel Xeon).", "single points in VASP (r²SCAN, r²SCAN+rVV10, PBEsol, RPBE), 2 runs (79 to 80 atoms): 823 to 1,369 s each on 32 vCPUs (Intel Xeon).", "single points of a free atom or molecule in VASP, in several spin states (r²SCAN, r²SCAN+rVV10, PBEsol, RPBE) (1 atoms): 1,792 s on 16 vCPUs (AMD EPYC).", "r²SCAN single point in VASP, with Bader's charges by critic2 (80 atoms): 789 s on 32 vCPUs (Intel Xeon)."]}